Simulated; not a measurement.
{"formula": "CeNi2Al3", "space_group": "P6/mmm", "property": "relaxed structure and ground state", "method": {"name": "LAK", "program": "VASP 6.6.1", "in_general": "The crystal is relaxed with density functional theory in VASP, a plane-wave PAW code, using LAK, a meta-GGA functional, with spin. DFT starts from a learned potential's guess (PET-MAD or PET-OMat) where that lies near the starting structure, and from the starting structure too where the guess goes far. A few collinear magnetic orders are tried wherever a moment survives, and the relaxation keeps the starting symmetry unless such an order lowers it. All this is at 0 K, for perfectly ordered crystals, without zero-point energy, spin–orbit coupling, a Hubbard U or long-range dispersion forces. VASP gives the energies, forces and stresses, and our own optimiser moves the atoms and the cell, with the stress corrected for the finite cutoff."}, "notes": ["Ce's 4f electrons are in the valence. Functionals often place such levels poorly, and we haven't tested LAK on them."], "caution": "Some of these results are doubtful; see the notes after them.", "values": {"volume_Å3_per_atom": 16.82, "density_g_per_cm3": 5.57, "formation_energy_eV_per_atom": -0.593, "band_gap_eV": 0.0, "magnetic_order": "antiferromagnetic", "net_spin_moment_μB_per_formula_unit": 0.0, "largest_atomic_spin_moment_μB": 0.82}, "structure": {"cell": {"a": 5.343, "c": 4.082}, "sites": [["Ce", "1a", 0, 0, 0], ["Ni", "2c", "1/3", "2/3", 0], ["Al", "3g", 0.5, 0, 0.5]], "relaxed_in": "LAK", "starting_structure": "a calculated one from the Materials Project", "before_relaxation": {"space_group": "P6/mmm", "cell": {"a": 5.25, "c": 4.016}, "sites": [["Ce", "1a", 0, 0, 0], ["Ni", "2c", "1/3", "2/3", 0], ["Al", "3g", 0.5, 0, 0.5]]}}, "notes_on_the_results": {"notes": ["Relaxed CeNi₂Al₃: space group P6/mmm, 6 atoms in the primitive cell, 16.82 Å³ per atom, 5.57 g/cm³", "Neighbours: Ce has 6 Ni at 3.08 Å and 12 Al at 3.36 Å. Ni has 6 Al at 2.56 Å, 3 Ce at 3.08 Å and 3 Ni at 3.08 Å. Al has 4 Ni at 2.56 Å, 4 Al at 2.67 Å and 4 Ce at 3.36 Å [icosahedron].", "Formation energy: −0.593 eV per atom, from fcc Ce (space group Fm-3m, antiferromagnetic in LAK), ferromagnetic fcc Ni (space group Fm-3m) and fcc Al (space group Fm-3m).", "Magnetism: undecided, since the states that were compared may fill their orbitals differently. The results here are for the one that ends lowest, which is antiferromagnetic, with no net moment. Spins are opposed in all of the Ce–Ce pairs at 4.08 Å and in 2/3 at 5.34 Å. The spins form alternating (101) layers, 3.1 Å apart. The moments within atomic spheres, whose radii are about 0.4 of each atom's shortest bond and so grow with it, are Ce ±0.82, Ni ±0.05 μB.", "This is the lowest state found from eight collinear starts. On the structure to which parallel spins first relaxed, rougher runs with fewer k-points give the states these energies in meV per Ce, by the share of Ce–Ce pairs that are opposed: this order (all at 4.08 Å and 2/3 at 5.29 Å), −178; all at 4.08 Å and none at 5.29 Å, −87; no moments, 0. With each relaxed and with the full k-points, this state lies 92 meV per Ce below parallel spins.", "In our runs on such 4f spins, the parallel order and the best opposed one mostly lie within a few meV, so a difference this large probably comes from another filling of the 4f orbitals. It isn't counted as a coupling of the spins, and the order is in doubt.", "Parallel spins gain 66 meV per Ce over the state without moments, to which they first led, when they are relaxed from the opposed order's symmetrised structure and larger moments. The comparison of the orders is with that state.", "This order shifts atoms by up to 0.03 Å, which is averaged out in the structure above.", "Band gap (LAK): none, so it is a metal. The density of states at the Fermi level, averaged over about 0.1 eV, is 0.66 per eV per atom."], "on_the_method": {"caveats": ["In our runs on such 4f spins, the parallel order and the best opposed one mostly lie within a few meV, so a difference this large probably comes from another filling of the 4f orbitals. It isn't counted as a coupling of the spins, and the order is in doubt."]}}, "run_times": {"this_calculation": ["VASP, LAK single point, 11 runs: from 4.8 min (6 atoms, 80 k-points, spin-polarised, light settings) to 4.9 h (12 atoms, 144 k-points, spin-polarised, light settings) on 4 vCPUs, summing to 20 h.", "VASP, LAK single point (12 atoms, 256 k-points, spin-polarised): 1.7 h on 16 vCPUs (AMD EPYC).", "The learned potential PET-OMat, finite-difference Hessian to precondition DFT's relaxation, 6 runs: from 10 s to 12 s (both of those: 6 atoms) on 4 vCPUs, summing to 68 s.", "VASP, LAK relaxation (6 atoms, 288 k-points, 3 steps): 13 min on 4 vCPUs (AMD EPYC).", "VASP, LAK relaxation, 5 runs: from 6.8 min (6 atoms, 640 k-points, 3 steps) to 2.5 h (12 atoms, 96 k-points, spin-polarised, 8 steps) on 16 vCPUs, summing to 6.8 h.", "VASP, LAK single point with band energies (12 atoms, 256 k-points, bands at 127 k-points, spin-polarised): 3.5 h on 16 vCPUs (AMD EPYC).", "Together these used 274 vCPU-hours."]}}